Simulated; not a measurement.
{"formula": "NaH3Se2O6", "space_group": "P2_1/c", "property": "relaxed structure and ground state", "method": {"name": "RPBE", "program": "dft", "in_general": "The crystal is relaxed with density functional theory in a plane-wave PAW code, using RPBE, a GGA functional, with spin. DFT starts from a learned potential's guess (PET-MAD or PET-OMat) where that lies near the starting structure, and from the starting structure too where the guess goes far. A few collinear magnetic orders are tried wherever a moment survives, and the relaxation keeps the starting symmetry unless such an order lowers it. All this is at 0 K, for perfectly ordered crystals, without zero-point energy, spin–orbit coupling, a Hubbard U or long-range dispersion forces.", "caveats": ["In the real crystal, each H lies in one of two places at random. Here a third of them lie midway between those places, and the rest in one of them."]}, "values": {"volume_Å3_per_atom": 15.39, "density_g_per_cm3": 2.52, "formation_energy_eV_per_atom": -0.921, "band_gap_eV": 4.44, "least_direct_gap_eV": 4.52, "magnetic_order": "none"}, "structure": {"cell": {"a": 6.078, "b": 5.705, "c": 11.921, "beta": 116.66}, "sites": [["Na", "2a", 0, 0, 0], ["H", "2b", 0.5, 0, 0], ["H", "4e", 0.2865, 0.0567, 0.6503], ["Se", "4e", 0.334, 0.6782, 0.8303], ["O", "4e", 0.1998, 0.707, 0.1857], ["O", "4e", 0.3167, 0.606, 0.4285], ["O", "4e", 0.3356, 0.2089, 0.6246]], "relaxed_in": "RPBE", "starting_structure": "a calculated one from the Materials Cloud three-dimensional crystals database, as copied in the data set Massive Atomic Diversity", "before_relaxation": {"space_group": "P2_1/c", "cell": {"a": 5.742, "b": 4.739, "c": 11.572, "beta": 118.09}, "sites": [["Na", "2a", 0, 0, 0], ["H", "2b", 0.5, 0, 0], ["H", "4e", 0.2693, 0.029, 0.672], ["Se", "4e", 0.331, 0.6072, 0.8315], ["O", "4e", 0.1386, 0.7033, 0.1956], ["O", "4e", 0.3416, 0.6914, 0.4582], ["O", "4e", 0.3522, 0.2077, 0.6484]]}}, "notes_on_the_results": {"notes": ["Relaxed NaH₃Se₂O₆: space group P2_1/c, 24 atoms in the primitive cell, 15.39 Å³ per atom, 2.52 g/cm³", "Neighbours: Na has 6 O (2 at 2.50, 2 at 2.53 and 2 at 2.60 Å) [NaO₆ octahedron, angles 80 to 100°]. H1 has 2 O at 1.22 Å (180° apart). H2 has 1 O at 1.01 Å, and faces 1 O at 1.71 Å (O–H···O 177°). Se has 3 O (1 at 1.67, 1 at 1.73 and 1 at 1.84 Å) [SeO₃ trigonal pyramid]. O1 has 1 Se at 1.67 Å and 1 Na at 2.60 Å. O2 has 1 H at 1.22 Å, 1 Se at 1.73 Å and 1 Na at 2.50 Å. O3 has 1 H at 1.01 Å, 1 Se at 1.84 Å and 1 Na at 2.53 Å.", "DFT ends in this structure from a learned potential's guess, which lay near the starting structure.", "Formation energy: −0.921 eV per atom, from bcc Na (space group Im-3m), H₂ molecules, trigonal Se (space group P3_121) and O₂ molecules.", "Magnetism: no moments survive from a start with parallel spins.", "Band gap (RPBE): 4.44 eV, indirect, from a point near k = (0.13, 0.07, −0.24) to a point near k = (0.5, 0.31, 0). The least direct gap is 4.52 eV, at a point near k = (0.5, 0.3, 0). Here k is in the reciprocal axes of the conventional cell."]}, "run_times": {"this_calculation": ["The learned potential PET-MAD, first guess at the structure, which DFT may not use (24 atoms): 14 s on 4 vCPUs (AMD EPYC).", "RPBE single point (24 atoms, 36 k-points, spin-polarised): 14 s on 4 vCPUs (AMD EPYC).", "RPBE single point (24 atoms, 120 k-points): 11 s on 16 vCPUs (Intel Xeon).", "RPBE relaxation, 2 runs (24 atoms, 36 k-points): 5 s (2 steps) and 12 s (15 steps) on 16 vCPUs (AMD EPYC).", "RPBE single point with band energies (24 atoms, 36 k-points, bands at 86 k-points): 7 s on 16 vCPUs (AMD EPYC).", "RPBE single point with band energies (24 atoms, 36 k-points, bands at 25 k-points): 11 s on 4 vCPUs (AMD EPYC).", "Together these used 12 vCPU-minutes."]}}